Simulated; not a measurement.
{"formula": "C24H32Lu2O22", "space_group": "P-1", "property": "band gap", "method": {"name": "HSE06, without phonons or spin–orbit coupling, but for the values that name the coupling", "program": "dft", "known_error": "In our tests on crystals other than halides to which it gave 4 to 6 eV, HSE06 missed 14 measured band gaps by 0.4 eV on average, nearly always too narrow, and 28 edges of absorption by as much, either way."}, "notes": ["Coordinates of k are in the reciprocal axes of the conventional cell."], "values": {"band_gap_eV": 4.17, "gap_type": "indirect", "valence_top_at": "zone-boundary point k = (0.5, 0.5, 0)", "conduction_bottom_at": "zone-boundary point k = (0, 0.5, 0)", "least_direct_gap_eV": 4.23, "least_direct_gap_at": "zone-boundary point k = (0.5, 0.5, 0.5)", "band_gap_with_spin_orbit_eV": 4.17}, "structure": {"cell": {"a": 7.407, "b": 9.782, "c": 10.398, "alpha": 88.56, "beta": 81.03, "gamma": 85.46}, "sites": [["Lu", "2i", 0.2194, 0.2599, 0.0446], ["H", "2i", 0.0573, 0.136, 0.7854], ["H", "2i", 0.0404, 0.0927, 0.2439], ["H", "2i", 0.1164, 0.6542, 0.0755], ["H", "2i", 0.1246, 0.8202, 0.7984], ["H", "2i", 0.1437, 0.5895, 0.938], ["H", "2i", 0.1348, 0.8218, 0.2457], ["H", "2i", 0.1491, 0.975, 0.0766], ["H", "2i", 0.1745, 0.2788, 0.3661], ["H", "2i", 0.1917, 0.2081, 0.5945], ["H", "2i", 0.2314, 0.8793, 0.6015], ["H", "2i", 0.2395, 0.9818, 0.3803], ["H", "2i", 0.2495, -0.0215, 0.9311], ["H", "2i", 0.2942, 0.6848, 0.4497], ["H", "2i", 0.3036, 0.6159, 0.6811], ["H", "2i", 0.4023, 0.6955, 0.093], ["H", "2i", 0.4019, 0.7719, 0.9543], ["C", "2i", 0.2047, 0.3513, 0.435], ["C", "2i", 0.2124, 0.3126, 0.5629], ["C", "2i", 0.2261, 0.525, 0.2549], ["C", "2i", 0.2339, 0.4857, 0.3939], ["C", "2i", 0.2492, 0.3626, 0.7895], ["C", "2i", 0.2467, 0.4077, 0.6523], ["C", "2i", 0.2697, 0.5811, 0.4829], ["C", "2i", 0.2755, 0.5427, 0.6116], ["C", "2i", 0.3484, 0.9327, 0.5571], ["C", "2i", 0.3531, 0.9892, 0.4333], ["C", "2i", 0.4941, 0.8797, 0.7564], ["C", "2i", 0.4955, 0.9431, 0.6244], ["O", "2i", 0.0025, 0.185, 0.2164], ["O", "2i", 0.073, 0.6634, 0.9911], ["O", "2i", 0.057, 0.9028, 0.2268], ["O", "2i", 0.191, 0.0362, 0.0033], ["O", "2i", 0.2113, 0.4323, 0.1758], ["O", "2i", 0.2296, 0.2369, 0.8205], ["O", "2i", 0.233, 0.6496, 0.2202], ["O", "2i", 0.2683, 0.4455, 0.8768], ["O", "2i", 0.3419, 0.8475, 0.8202], ["O", "2i", 0.3563, 0.1393, 0.2015], ["O", "2i", 0.4775, 0.7415, 0.0217]], "relaxed_in": "r²SCAN+rVV10", "starting_structure": "a measured one from the Crystallography Open Database"}, "ground_state": {"method": "r²SCAN+rVV10", "program": "dft", "energy_above_hull_meV_per_atom": 105, "band_gap_eV": 3.44, "magnetic_order": "none"}, "notes_on_the_results": {"notes": ["Spin–orbit coupling doesn't change the gap in r²SCAN on this structure, and so is taken not to change HSE06's.", "The remaining notes are on the crystal's structure and ground state.", "Its volume ends 5% smaller than in the measured structure from which it began. The calculation leaves out thermal and zero-point expansion."]}, "run_times": {"this_property": ["HSE06 single point with band energies (80 atoms, 8 k-points, bands at 4 k-points): 36 s on 32 vCPUs (AMD EPYC).", "r²SCAN single point, 2 runs (80 atoms): 10 s (12 k-points) and 31 s (60 k-points) on 16 vCPUs (AMD EPYC).", "r²SCAN single point with band energies, 2 runs (80 atoms, 12 k-points): 28 s (bands at 59 k-points) and 36 s (bands at 86 k-points) on 16 vCPUs (AMD EPYC).", "r²SCAN+SOC single point with band energies (80 atoms, 12 k-points, with a search for the band edges over many further k-points): 45 s on 16 vCPUs (AMD EPYC).", "Together these used 59 vCPU-minutes.", "Of these, the runs added for a study of the band edges with spin–orbit coupling (methods run: r²SCAN, r²SCAN+SOC) used 40 vCPU-minutes.", "A calculation may also rest on runs that weren't added for it."]}}